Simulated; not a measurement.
{"formula": "SrZnSb2", "space_group": "Pnma", "property": "relaxed structure and formation energy", "method": {"name": "r²SCAN+rVV10", "program": "dft", "known_error": "On compounds with a large volume per atom in our tests, it missed measured formation enthalpies by 0.06 eV per atom and volumes by 1.7% on average."}, "notes": ["A learned potential took the relaxation's first steps, and DFT finished it. No distortion of lower symmetry was looked for, except any that an order of spins or orbitals brings, so the crystal may be unstable against one.", "The values with spin–orbit coupling rest on a further run, with no atom moved. All the others leave it out.", "The hull is built from a list of measured and predicted phases of these elements, in the same method. Most of those were relaxed by a learned potential and then loosely by DFT, which in a few left the potential's cell as it was.", "A label such as Sb1 counts that element's sites, in the structure's order.", "Our list of phases has no other structure of this formula, so none was compared."], "caution": "Some of these results are doubtful; see the notes after them.", "values": {"formation_energy_eV_per_atom": -0.69, "energy_above_hull_meV_per_atom": 0, "cohesive_energy_eV_per_atom": 3.0, "band_gap_eV": 0.0, "states_at_fermi_level_per_eV_per_atom": 0.05, "unenhanced_sommerfeld_coefficient_mJ_per_K2_per_mol_of_atoms": 0.11, "density_g_per_cm3": 5.97, "volume_Å3_per_atom": 27.6, "magnetic_order": "none", "formation_energy_with_spin_orbit_eV_per_atom": -0.69, "band_gap_with_spin_orbit_eV": 0.0, "states_at_fermi_level_with_spin_orbit_per_eV_per_atom": 0.05, "dimensions_of_bonding": 3, "is_polar": false, "nearest_neighbours_Å": {"Zn–Sb": 2.74, "Sb–Sb": 2.92, "Sr–Sb": 3.4}, "neighbours": {"Sr": "8 Sb at 3.40 to 3.47 Å and 4 Zn (2 at 3.75 and 2 at 3.77 Å)", "Zn": "4 Sb (2 at 2.74 and 2 at 2.76 Å), 4 Zn at 3.11 Å and 4 Sr (2 at 3.75 and 2 at 3.77 Å)", "Sb1": "4 Sb (2 at 2.92 and 2 at 3.32 Å, the nearest two 97° apart) and 4 Sr (1 at 3.40, 1 at 3.45 and 2 at 3.47 Å)", "Sb2": "4 Zn (2 at 2.74 and 2 at 2.76 Å) and 4 Sr at 3.41 Å"}, "lowest_mixture_of_other_formulas": [{"formula": "SrZn2Sb2", "space_group": "P-3m1", "share_of_atoms": 0.625, "formation_energy_eV_per_atom": -0.593, "structure_is_from": "the Materials Project"}, {"formula": "SrSb2", "space_group": "P2_1/m", "share_of_atoms": 0.375, "formation_energy_eV_per_atom": -0.818, "structure_is_from": "the Materials Project"}], "energy_above_that_mixture_meV_per_atom": -13}, "measured": ["Measured at an unlisted temperature: a = 23.050 Å, b = 4.370 Å and c = 4.460 Å (Zeitschrift für Naturforschung B 34, 251, 1979; COD 7221192). The relaxed volume is 1.7% smaller. In the measured cell, the relaxed fractional coordinates put every atom within 0.02 Å of its measured place.", "Measured: volume 28.08 Å³/atom (diffraction)."], "structure": {"cell": {"a": 22.764, "b": 4.381, "c": 4.427}, "sites": [["Sr", "4c", 0.1162, 0.25, 0.2263], ["Zn", "4c", 0.2502, 0.25, 0.7258], ["Sb", "4c", 0.0013, 0.25, 0.7181], ["Sb", "4c", 0.3223, 0.25, 0.2261]], "relaxed_in": "r²SCAN+rVV10", "before_relaxation": {"source": "a measured one from the Crystallography Open Database", "space_group": "Pnma", "cell": {"a": 23.05, "b": 4.37, "c": 4.46}, "sites": [["Sr", "4c", 0.1156, 0.25, 0.2251], ["Zn", "4c", 0.2501, 0.25, 0.7247], ["Sb", "4c", 0.001, 0.25, 0.719], ["Sb", "4c", 0.3229, 0.25, 0.225]]}}, "notes_on_the_results": {"notes": ["The states at the Fermi level are averaged over about 0.1 eV. Its bands overlap so little that this average may be what gives it most of them, so they and the Sommerfeld coefficient are only rough.", "The formation energy is relative to fcc Sr (ferromagnetic in r²SCAN+rVV10, unlike the real metal; the moments lower it by about 8 meV per atom), hcp Zn and rhombohedral Sb.", "The relaxed crystal is itself among the listed phases, one from the Materials Project, and the Materials Project or the COD lists a sample in its space group.", "No moments survive from a start with parallel spins.", "It has no gap, as the valence and conduction bands overlap, by at least 0.14 eV.", "With spin–orbit coupling it has no gap, as the valence and conduction bands overlap by at least 0.09 eV. Without it there is none, as they overlap by at least 0.14 eV. The two overlaps come from different k-points, so a change in them needn't all be the coupling's.", "Its bands, in r²SCAN+rVV10, touch or overlap only slightly, and that functional can close a real gap."]}, "run_times": {"relaxation_and_ground_state": ["r²SCAN+rVV10 single point, 2 runs (16 atoms): 33 s (72 k-points, light settings) and 57 s (24 k-points, spin-polarised) on 4 vCPUs.", "r²SCAN+rVV10 single point, 2 runs (16 atoms): 15 s (72 k-points, spin-polarised, light settings) and 16 s (252 k-points) on 16 vCPUs (AMD EPYC).", "r²SCAN+rVV10 relaxation (16 atoms, 98 k-points, 6 steps): 3.5 min on 16 vCPUs (AMD EPYC).", "r²SCAN+rVV10 single point with band energies, 3 runs (16 atoms, 98 k-points): from 27 s (bands at 33 k-points) to 80 s (bands at 129 k-points) on 16 vCPUs, summing to 2.4 min.", "r²SCAN+rVV10 single point with density of states (16 atoms, 50 k-points, 400-point k-mesh for the density of states): 31 s on 16 vCPUs (Intel Xeon).", "r²SCAN+rVV10+SOC single point with density of states (16 atoms, 50 k-points, 400-point k-mesh for the density of states): 11 min on 16 vCPUs (AMD EPYC).", "r²SCAN+rVV10+SOC single point with band energies (16 atoms, 50 k-points, bands at 15 k-points): 4.2 min on 16 vCPUs (AMD EPYC).", "Together these used 6.1 vCPU-hours."]}}